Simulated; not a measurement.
{"formula": "AgSbTeO6", "space_group": "P-31c", "property": "band gap", "method": {"name": "HSE06, without phonons or spin–orbit coupling, but for the values that name the coupling", "program": "dft", "known_error": "In our tests on 80 compounds of Cu or Ag, HSE06 missed the measured gap by 0.35 eV on average, and was usually too narrow."}, "notes": ["The change that spin–orbit coupling makes to the gap is from HSE06 made self-consistent with it."], "structure": {"cell": {"a": 5.25, "c": 10.4}, "sites": [["Ag", "2b", 0, 0, 0], ["Sb", "2c", "1/3", "2/3", 0.25], ["Te", "2d", "2/3", "1/3", 0.25], ["O", "12i", 0.0082, 0.3812, 0.6455]], "relaxed_in": "r²SCAN", "starting_structure": "a calculated one from the Alexandria database"}, "values": {"band_gap_eV": 1.9, "gap_type": "direct", "valence_top_at": "Γ", "conduction_bottom_at": "Γ", "least_direct_gap_eV": 1.9, "band_gap_with_spin_orbit_eV": 1.85, "least_direct_gap_with_spin_orbit_eV": 1.85}, "ground_state": {"method": "r²SCAN", "program": "dft", "energy_above_hull_meV_per_atom": 0, "band_gap_eV": 0.7, "band_gap_with_spin_orbit_eV": 0.66, "magnetic_order": "none"}, "run_times": {"this_property": ["HSE06 single point with band energies (18 atoms, 75 k-points, bands at 6 k-points): 83 s on 16 vCPUs (Intel Xeon).", "HSE06 single point (18 atoms, 32 k-points): 23 s on 16 vCPUs (Intel Xeon).", "HSE06+SOC single point (18 atoms, 32 k-points): 81 s on 16 vCPUs (AMD EPYC).", "Together these used 50 vCPU-minutes."]}}